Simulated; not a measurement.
{"material": "amorphous SiO₂/largely crystalline HfO₂ with an oxide layer of 75% Ba and 25% Tb", "family": "dipole layers between amorphous silica and largely crystalline hafnia", "design": {"dopant": "Tb", "codopant": "Ba", "share": 75}, "added_cations_1e14_per_cm2": {"Ba": 5.44, "Tb": 1.81}, "method": "Learned potentials made this structure. NEP89 quenched the two films, and PET-MAD relaxed them, and then, with every mass set to 25 u, melted the middle of the stack at 5000 K, held it at 3200 K for 4.5 ps, cooled it to 1400 K in 9 ps and then to 100 K, and relaxed it. r²SCAN in our DFT code at 500 eV (PAW, Γ point, dipole correction) then relaxed it for up to 12 steps, towards 0.12 eV/Å. Atoms tagged 0 stayed where the potentials put them, and those tagged 2 moved as one body. The undoped stacks' and crystalline oxides' values were calculated beforehand in our DFT code, with the same PAW files. A threshold shift is the vacuum step of a blank, which is the same stack with a layer of HfO₂, less this stack's. The learned potential is poor for open 4f shells, so it melted Y in place of Tb, and only the DFT relaxation tells the two apart. There Tb is trivalent, with its 4f electrons held in the core, so their levels are left out of the gap.", "check_against_measurements": "This method missed its check: for six elements, differences between mean shifts were 0.32 V off, where 0.25 was allowed and predicting no change gives 0.44. That supports a large change's direction, and not its size. The other quantities are unchecked. No measured shift was compared for Ba. No measured shift was compared for Tb.", "limits": "There is no silicon channel, gate metal or fixed charge, and the layer was put at the interface by hand. The potentials have no explicit long-range electrostatics. PET-MAD's energies favour large dipoles more than r²SCAN's do, so it probably exaggerates differences between layers. The slab's free faces can set its gap. The melt's height is fixed by an assumed volume for each oxide, which the added thickness mostly repeats.", "note": "This is one small glass. Its step scatters from glass to glass by 0.6 to 1.2 V, depending on the layer, so only the mean of many is a prediction. A state's shares are as our DFT code divides it among the atoms, and another division would give other shares.", "caution": "Some of these results are doubtful; see the notes after them.", "zero_of_the_shifts": "The blank only adds HfO₂ to HfO₂, which should shift nothing, yet its vacuum step lies 0.26 ± 0.05 V from that of the stack with no layer, for an unknown cause. So the zero of these shifts is unsure by about that much, and those from the blank were mostly more negative than the measured ones.", "threshold_shift_of_all_cells_V": {"mean": -1.059, "standard_error": 0.084, "cells": 127, "mean_from_the_stack_with_no_layer": -0.798}, "r2SCAN": {"vacuum_step_hafnia_less_silica_eV": -0.659, "slab_gap_eV": 4.219, "highest_filled_state_shares": {"O": 0.95, "Si": 0.0, "Hf": 0.05, "Ba": 0.0, "Tb": 0.0}, "lowest_empty_state_shares": {"O": 0.65, "Si": 0.09, "Hf": 0.05, "Ba": 0.16, "Tb": 0.05}, "threshold_shift_V": -0.959, "largest_force_left_eV_per_angstrom": 0.503, "dopants": {"Ba": {"effective_coordination_number": 4.98, "oxygen_bond_angstrom": 2.665, "share_of_its_oxygens_on_Si": 0.32, "share_of_its_oxygens_on_Hf": 0.68}, "Tb": {"effective_coordination_number": 4.28, "oxygen_bond_angstrom": 2.209, "share_of_its_oxygens_on_Si": 0.29, "share_of_its_oxygens_on_Hf": 0.57}}, "Si_O_Si_bridges": 45, "oxygens_on_one_Si": 6, "O_O_bonds": 0}, "structure_from_the_learned_potentials": {"cell_angstrom": [10.5, 10.5, 30.0], "elements": "O O O O Si O Si O O O O O Si O O Si Si Si O Si Si O O O Si O Si O O Si O O O Si O O O O O Si Si O O Si O O O O O Si Si O O O O O O Si Si O Si O O O Si Si O O Si O O Si O O Hf Hf O O O O O O O O O Hf Hf O Hf O Hf Hf Hf Hf O O Hf O Hf O O O O O O O O Hf Hf O Hf Hf Hf O O O Hf O O O O O O Hf O Hf O O O O O O Hf Hf O O O Hf O O O O Hf Hf O Ba O Ba Ba O O Ba O Ba O Ba Tb O Tb O O", "tags": "10110000110111101011100100001110110111110001000101110100000011100101001011211212112221121211122221221211121222221122222121121111121221211112221211111111111111111", "positions_angstrom": [[3.643, 7.785, 13.026], [8.443, 6.073, 7.996], [8.24, 3.226, 11.973], [1.945, 9.065, 14.515], [9.724, 2.888, 8.477], [2.887, 0.908, 8.181], [4.263, 3.494, 7.149], [10.034, 6.24, 5.986], [0.574, 8.903, 10.438], [2.528, 0.293, 10.923], [4.219, 4.968, 6.482], [7.809, 5.996, 10.447], [4.905, 2.416, 9.833], [4.729, 7.62, 10.554], [10.219, 6.433, 10.509], [7.697, 0.242, 6.007], [4.355, 3.977, 12.396], [8.454, 5.959, 6.362], [5.965, 9.914, 12.697], [0.886, 7.426, 11.049], [4.587, 6.945, 12.005], [3.634, 6.554, 8.344], [2.22, 6.694, 6.18], [0.655, 0.068, 18.362], [1.938, 1.7, 7.095], [7.77, 4.581, 5.772], [6.352, 8.117, 6.266], [4.83, 7.526, 6.122], [7.958, 0.669, 11.62], [7.088, 9.742, 11.593], [7.286, 8.197, 16.359], [3.028, 2.708, 6.393], [8.914, 8.766, 9.077], [9.124, 5.733, 9.457], [8.655, 2.882, 7.289], [9.12, 2.031, 9.731], [6.096, 6.801, 12.501], [3.963, 5.454, 11.878], [5.895, 4.062, 12.942], [7.914, 2.097, 10.816], [7.491, 9.409, 8.65], [9.236, 10.458, 5.563], [0.541, 7.594, 8.08], [3.266, 0.139, 9.542], [6.641, 9.567, 5.534], [3.904, 3.24, 8.741], [10.012, 4.357, 9.112], [6.71, 9.647, 10.024], [6.643, 8.289, 7.849], [3.482, 7.606, 9.529], [7.508, 4.129, 13.145], [3.277, 9.089, 8.988], [7.672, 0.173, 7.641], [8.032, 8.348, 11.93], [0.144, 10.117, 7.848], [0.609, 8.67, 5.679], [5.844, 3.1, 6.978], [0.024, 8.908, 8.928], [0.727, 7.261, 6.48], [7.322, 1.73, 5.454], [7.598, 6.757, 11.899], [4.26, 2.848, 11.265], [2.283, 6.987, 10.426], [1.306, 0.767, 5.923], [0.179, 10.134, 6.218], [2.226, 7.639, 13.86], [0.671, 2.4, 7.896], [8.234, 5.628, 12.95], [3.73, 6.478, 6.746], [7.495, 7.1, 5.72], [4.762, 0.825, 9.703], [7.357, 3.101, 6.361], [10.396, 5.501, 20.88], [2.994, 9.292, 17.332], [7.453, 7.114, 24.118], [1.027, 3.474, 20.418], [7.634, 1.725, 16.726], [8.601, 1.864, 24.545], [8.021, 4.904, 17.429], [8.927, 3.616, 22.732], [10.283, 1.829, 20.914], [0.492, 4.435, 15.713], [3.35, 5.36, 24.543], [0.953, 3.611, 22.54], [0.914, 8.864, 24.498], [1.031, 0.254, 20.304], [6.822, 3.431, 16.377], [8.602, 8.862, 24.546], [9.102, 5.435, 19.187], [6.202, 3.616, 22.533], [3.834, 8.696, 18.994], [6.396, 3.393, 20.398], [1.062, 7.334, 20.375], [7.453, 3.614, 24.119], [3.356, 8.868, 24.542], [6.16, 8.866, 24.487], [4.792, 8.866, 23.012], [4.948, 8.643, 20.875], [10.044, 8.865, 23.023], [3.356, 1.865, 24.541], [7.691, 4.973, 20.48], [3.672, 3.614, 22.724], [7.396, 1.742, 19.897], [9.939, 10.028, 15.956], [2.646, 6.917, 18.992], [3.677, 7.115, 22.732], [1.039, 7.29, 12.677], [4.792, 1.866, 23.012], [7.456, 0.113, 24.119], [0.912, 1.866, 24.5], [10.044, 1.865, 23.024], [2.206, 3.613, 24.122], [6.243, 0.196, 20.424], [10.488, 6.943, 18.641], [8.925, 7.117, 22.727], [6.156, 5.365, 24.49], [2.206, 7.114, 24.123], [6.203, 7.113, 22.531], [0.955, 7.117, 22.538], [5.13, 5.468, 20.87], [3.676, 0.117, 22.725], [0.136, 4.11, 18.666], [3.274, 3.585, 13.514], [2.211, 0.114, 24.124], [2.269, 6.398, 14.899], [6.48, 7.267, 20.489], [5.471, 3.866, 18.66], [2.331, 9.118, 20.274], [5.188, 10.244, 18.801], [0.908, 5.369, 24.491], [5.253, 7.053, 18.64], [8.598, 5.367, 24.542], [4.79, 5.364, 23.014], [3.966, 5.291, 19.182], [6.16, 1.867, 24.486], [7.421, 9.056, 20.496], [2.554, 4.704, 20.36], [6.739, 6.608, 17.204], [10.349, 8.879, 20.807], [8.929, 0.114, 22.733], [0.954, 0.113, 22.543], [6.204, 0.114, 22.533], [1.381, 10.016, 16.305], [10.04, 5.368, 23.018], [2.151, 1.894, 19.898], [0.541, 4.567, 13.396], [5.046, 2.791, 15.82], [7.635, 10.254, 14.945], [10.149, 2.318, 16.858], [6.542, 2.597, 10.039], [5.034, 1.878, 20.935], [8.849, 9.358, 18.323], [1.96, 1.262, 15.857], [3.515, 0.489, 13.127], [7.875, 3.583, 14.6], [3.797, 1.686, 17.834], [3.888, 4.56, 15.426], [7.829, 7.035, 18.93], [1.237, 5.745, 17.136], [5.772, 5.427, 15.927], [3.067, 4.632, 17.42]]}, "structure_after_r2SCAN": {"cell_angstrom": [10.5, 10.5, 30.0], "elements": "O O O O Si O Si O O O O O Si O O Si Si Si O Si Si O O O Si O Si O O Si O O O Si O O O O O Si Si O O Si O O O O O Si Si O O O O O O Si Si O Si O O O Si Si O O Si O O Si O O Hf Hf O O O O O O O O O Hf Hf O Hf O Hf Hf Hf Hf O O Hf O Hf O O O O O O O O Hf Hf O Hf Hf Hf O O O Hf O O O O O O Hf O Hf O O O O O O Hf Hf O O O Hf O O O O Hf Hf O Ba O Ba Ba O O Ba O Ba O Ba Tb O Tb O O", "tags": "10110000110111101011100100001110110111110001000101110100000011100101001011211212112221121211122221221211121222221122222121121111121221211112221211111111111111111", "positions_angstrom": [[3.71, 7.439, 12.926], [8.443, 6.073, 7.996], [8.199, 3.25, 11.875], [2.167, 8.973, 14.362], [9.724, 2.888, 8.477], [2.887, 0.908, 8.181], [4.263, 3.494, 7.149], [10.034, 6.24, 5.986], [0.587, 8.917, 10.431], [2.714, 0.23, 10.928], [4.219, 4.968, 6.482], [7.849, 5.993, 10.438], [4.985, 2.352, 9.729], [4.782, 7.707, 10.474], [10.255, 6.446, 10.459], [7.697, 0.242, 6.007], [4.453, 3.944, 12.191], [8.454, 5.959, 6.362], [6.04, 9.866, 12.724], [0.91, 7.432, 11.022], [4.692, 6.83, 11.812], [3.634, 6.554, 8.344], [2.22, 6.694, 6.18], [0.843, -0.237, 18.204], [1.938, 1.7, 7.095], [7.77, 4.581, 5.772], [6.352, 8.117, 6.266], [4.83, 7.526, 6.122], [7.971, 0.67, 11.584], [7.138, 9.723, 11.596], [7.607, 7.895, 16.373], [3.028, 2.708, 6.393], [8.917, 8.762, 9.066], [9.145, 5.734, 9.445], [8.655, 2.882, 7.289], [9.18, 2.001, 9.724], [6.155, 6.787, 12.435], [4.265, 5.319, 11.363], [5.898, 4.077, 12.984], [7.932, 2.083, 10.76], [7.491, 9.409, 8.65], [9.236, 10.458, 5.563], [0.541, 7.594, 8.08], [3.348, 0.109, 9.496], [6.641, 9.567, 5.534], [3.904, 3.24, 8.741], [10.012, 4.357, 9.112], [6.734, 9.617, 10.038], [6.643, 8.289, 7.849], [3.505, 7.64, 9.493], [7.542, 4.1, 13.124], [3.278, 9.086, 8.879], [7.672, 0.173, 7.641], [8.107, 8.336, 11.935], [0.144, 10.117, 7.848], [0.609, 8.67, 5.679], [5.844, 3.1, 6.978], [0.024, 8.908, 8.928], [0.727, 7.261, 6.48], [7.322, 1.73, 5.454], [7.671, 6.741, 11.893], [4.454, 2.654, 11.238], [2.329, 7.036, 10.424], [1.306, 0.767, 5.923], [0.179, 10.134, 6.218], [2.306, 7.512, 13.754], [0.671, 2.4, 7.896], [8.275, 5.609, 12.951], [3.73, 6.478, 6.746], [7.495, 7.1, 5.72], [4.86, 0.775, 9.504], [7.357, 3.101, 6.361], [10.725, 5.149, 20.719], [2.748, 8.35, 17.163], [7.652, 6.8, 23.971], [1.261, 3.102, 20.288], [7.799, 1.484, 16.519], [8.799, 1.55, 24.399], [8.32, 4.625, 17.231], [9.126, 3.301, 22.586], [10.445, 1.531, 20.755], [0.714, 4.25, 15.626], [3.549, 5.046, 24.397], [1.152, 3.297, 22.393], [1.112, 8.549, 24.352], [1.136, -0.08, 20.188], [6.932, 3.178, 16.33], [8.801, 8.548, 24.399], [9.4, 4.997, 18.982], [6.4, 3.302, 22.386], [3.844, 8.315, 18.801], [6.601, 2.992, 20.204], [1.157, 7.043, 20.261], [7.652, 3.3, 23.973], [3.555, 8.553, 24.396], [6.359, 8.551, 24.34], [4.991, 8.552, 22.866], [5.026, 8.376, 20.713], [10.243, 8.55, 22.877], [3.554, 1.55, 24.395], [8.3, 3.973, 20.18], [3.871, 3.3, 22.578], [7.389, 1.254, 19.583], [10.113, 9.79, 15.782], [2.856, 6.435, 19.233], [3.875, 6.8, 22.586], [1.051, 7.25, 12.638], [4.991, 1.552, 22.866], [7.654, -0.201, 23.972], [1.11, 1.551, 24.354], [10.242, 1.551, 22.878], [2.404, 3.298, 23.976], [6.164, -0.147, 20.213], [10.669, 6.67, 18.498], [9.124, 6.803, 22.581], [6.354, 5.051, 24.343], [2.404, 6.8, 23.977], [6.401, 6.798, 22.384], [1.153, 6.803, 22.392], [5.517, 5.114, 20.652], [3.874, -0.197, 22.579], [0.469, 3.746, 18.515], [3.271, 3.722, 13.252], [2.409, -0.2, 23.978], [2.283, 6.29, 14.799], [6.553, 7.067, 20.352], [5.837, 3.569, 18.367], [2.414, 8.783, 20.1], [5.008, 9.95, 18.579], [1.107, 5.054, 24.344], [5.423, 6.836, 18.466], [8.797, 5.053, 24.396], [4.988, 5.05, 22.868], [4.261, 4.956, 18.991], [6.358, 1.553, 24.34], [7.476, 8.823, 20.232], [3.092, 3.804, 19.964], [7.018, 6.293, 17.15], [10.435, 8.583, 20.697], [9.127, -0.2, 22.586], [1.153, -0.201, 22.397], [6.402, -0.201, 22.386], [1.502, 9.704, 16.23], [10.238, 5.053, 22.872], [2.336, 1.418, 19.863], [0.581, 4.527, 13.343], [5.163, 2.611, 15.622], [7.756, 9.962, 14.898], [10.331, 2.109, 16.619], [6.619, 2.568, 9.88], [5.162, 1.574, 20.787], [9.038, 9.05, 18.259], [2.249, 0.922, 15.829], [3.657, 0.502, 13.219], [7.968, 3.461, 14.51], [3.835, 1.633, 17.779], [4.16, 4.468, 15.175], [7.976, 6.521, 19.019], [1.536, 5.689, 16.943], [6.039, 5.243, 15.814], [3.388, 4.575, 17.175]]}, "notes_on_the_results": {"known_limit": "Where our DFT code holds a lanthanide's 4f shell in the core, it uses pslibrary's PAW files with an added f projector. That projector was set by agreement with VASP, so a repeat in VASP isn't wholly independent. "}, "run_times": ["melt and quench of 2 cells with the learned potential PET-MAD, 64 runs (161 atoms): 2,252 to 5,806 s each on 4 vCPUs (AMD EPYC, Intel Xeon).", "r²SCAN relaxation in our DFT code, 127 runs (161 atoms): 147 to 1,047 s each on 16 vCPUs (AMD EPYC, Intel Xeon).", "HSE06 single point in our DFT code, 4 runs (161 atoms): 501 to 868 s each on 16 vCPUs (AMD EPYC, Intel Xeon)."]}